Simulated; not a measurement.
{"formula": "AlVO4", "space_group": "I-4", "property": "infrared spectrum", "method": {"name": "r²SCAN, from the harmonic vibrations at Γ and the Born charges", "program": "dft", "known_error": "In our tests of r²SCAN on 200 measured infrared and Raman lines of 41 crystals, half of the frequencies were within 1.6% and nine in ten within 7%, soft ones worst, but no intensity was compared with a measurement."}, "notes": ["By symmetry, the optical modes are 3A, seen in Raman spectra alone; and 4B + 4E, seen in both Raman and infrared spectra.", "Only a few kinds of bond are examined in naming a mode's motion, so it may also stretch others.", "The lines are at their harmonic, transverse frequencies. Stability away from Γ wasn't calculated. Intensities are areas, averaged over directions and for a mole of the formula as it's written. A relative one has the largest as 100, and is null where symmetry forbids the line. Brackets give the direction of the field that is absorbed. Only the main shares of the kinetic energy are given.", "The remaining notes are on the crystal's structure and ground state.", "In our tests on thirteen oxides of pentavalent V, the gap in r²SCAN was from 13% narrower than the measured one to 30% wider, and more often wider."], "caution": "The crystal's structure or ground state is in some doubt; see the notes after the results.", "values": {"infrared_active_lines": 8, "strongest_line_cm-1": 906, "its_intensity_km_per_mol": 3671, "total_intensity_km_per_mol": 6675, "highest_polar_longitudinal_frequency_cm-1": 1075, "lines": [{"frequency_cm-1": 44, "symmetry": "E (⊥ c)", "relative_intensity": 0, "raman_active": true, "kinetic_energy": "O 99%"}, {"frequency_cm-1": 140, "symmetry": "A", "relative_intensity": null, "raman_active": true, "kinetic_energy": "O 100%"}, {"frequency_cm-1": 318, "symmetry": "A", "relative_intensity": null, "raman_active": true, "kinetic_energy": "O 100%"}, {"frequency_cm-1": 320, "symmetry": "B (∥ c)", "relative_intensity": 1, "raman_active": true, "kinetic_energy": "O 93%"}, {"frequency_cm-1": 358, "symmetry": "E (⊥ c)", "relative_intensity": 11, "raman_active": true, "kinetic_energy": "O 68%, Al 17%"}, {"frequency_cm-1": 361, "symmetry": "B (∥ c)", "relative_intensity": 5, "raman_active": true, "kinetic_energy": "O 75%"}, {"frequency_cm-1": 569, "symmetry": "B (∥ c)", "relative_intensity": 4, "raman_active": true, "kinetic_energy": "Al 61%, V 30%"}, {"frequency_cm-1": 572, "symmetry": "E (⊥ c)", "relative_intensity": 10, "raman_active": true, "kinetic_energy": "Al 61%, V 30%"}, {"frequency_cm-1": 906, "symmetry": "E (⊥ c)", "relative_intensity": 100, "raman_active": true, "kinetic_energy": "O 78%, V 19%", "motion": "stretches V–O and Al–O"}, {"frequency_cm-1": 908, "symmetry": "B (∥ c)", "relative_intensity": 51, "raman_active": true, "kinetic_energy": "O 78%, V 19%", "motion": "stretches V–O and Al–O"}, {"frequency_cm-1": 1043, "symmetry": "A", "relative_intensity": null, "raman_active": true, "kinetic_energy": "O 100%", "motion": "stretches V–O and Al–O"}]}, "structure": {"cell": {"a": 5.547, "c": 7.937}, "sites": [["Al", "2a", 0, 0, 0], ["V", "2c", 0, 0.5, 0.25], ["O", "8g", 0.0438, 0.2536, 0.1267]], "relaxed_in": "r²SCAN", "starting_structure": "a calculated one from the Open Quantum Materials Database"}, "ground_state": {"method": "r²SCAN", "program": "dft", "energy_above_hull_meV_per_atom": 40, "magnetic_order": "none"}, "notes_on_the_results": {"notes": ["The Born charges, as means over directions and each element's atoms, are 3.76 for Al, 3.75 for V and −1.88 for O. A line's dipole needn't follow from the mean Born charges, since their principal values run from −4.06 to −0.77 for O.", "The remaining notes are on the crystal's structure and ground state.", "The crystal's relaxation moved far from the starting structure.", "The crystal lies 40 meV per atom above another structure of this formula, one from the Materials Project in space group P-1."]}, "run_times": {"this_property": ["r²SCAN DFPT Γ-point phonons, permittivity and Born charges with their ground state (6 atoms, 4×4×4 k-mesh, further k-points of its own for the field's response): 20 s on 4 vCPUs (AMD EPYC)."]}}